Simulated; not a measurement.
{"material": "amorphous Hf₀.₉Be₀.₁O₁.₉ on monolayer MoSe₂", "family": "amorphous insulators on monolayer channels", "design": {"channel": "MoSe2", "host": "Hf", "guest": "Be", "share": 0.1, "nitrogen": 0}, "what": "one periodic stack of amorphous Hf₀.₉Be₀.₁O₁.₉ and monolayer MoSe₂, with two interfaces", "formula": "Be4Hf37Mo12H8O82Se24", "method": "A stack is periodic, with one perfect trigonal prismatic sheet of 12 formula units between the two faces of a film of the insulator. The film was melted and quenched alone by the learned potential PET-MAD, with every mass set to 25 u, and four hydrogens on each face, which extra anions balance (two H₂O in an oxide). Restraints kept it within 21 Å, the anions apart, and each hydrogen on an anion near its face. That potential, with D3's dispersion, laid the sheet on the film and set the stack's height. Then r²SCAN+rVV10 relaxed its atoms for up to about eight steps at Γ, and r²SCAN at one other k-point lined up the sheet and the film's middle by the potentials at their atoms. The insulator's edges are medians over 6 cells of the glass alone, which PET-MAD quenched and r²SCAN relaxed. They are from PBE0 with 1/ε∞ of exact exchange, in one snapshot of PET-MAD's zero-point and 300 K vibrations. The sheet is cut from the 2H crystal, as r²SCAN+rVV10 relaxes that. Its edges are the free sheet's in HSE06, each moved as spin–orbit coupling moves r²SCAN's. The code is our DFT code, but for the crystal, the spin–orbit shifts and the glass's ε∞, which are VASP's.", "check_against_measurements": {"summary": "This method failed its check, against 20 barriers for holes by photoemission on MoS₂ and WS₂ of one or more layers. A change of insulator was 1.31 eV off (root mean square), where 0.5 was allowed and predicting no change gives 1.28. The values were 1.0 eV off, and the worst, one each of TiO₂ and ZnO, 2.5 eV. Three changes of channel on silica were 0.95 eV off, against 0.57. Six conduction edges by internal photoemission were from 0.4 eV too low to 1.4 eV too high. These figures are from before hydrogen was tethered to the anions in the melt. The channel's gap, which the barrier for electrons subtracts, is unchecked, as are the density, the permittivity and the bonds.", "properties": {}}, "caveats": ["The barriers rest on the dipoles of the film's faces, which the potential and the assumed amount of hydrogen set, and the standard errors leave that out. The potential feels no long-range field, and nothing keeps a film unpolarised. So a stack's barriers are for the film's middle, between faces whose own can differ by 2 eV. An insulator that is grown on a sheet may meet it quite differently, and its screening of the sheet's gap isn't included.", "A stack has a gap if r²SCAN gives it over 0.3 eV at its one k-point. The others are averaged in, and the mean is unsound if they are the majority.", "By our own rule, a cell is partly crystallised if its cations' strongest Bragg peak is over half a perfect crystal's. Glassy ones have 0.15 to 0.4 of it, and some lie between.", "The hybrid's gaps of these glasses can miss those of real films by about 2 eV either way. Silica's is 9.9 eV against a measured 8.9 (Afanas'ev and Stesmans, 2000).", "The quick quench leaves defects in some films, such as molecules of water, or silicon with under four anions."], "this_stack": {"electron_barrier_ev": 1.978, "hole_barrier_ev": 2.313, "r2scan_gap_at_one_k_point_ev": 2.008}, "mean_of_all_stacks": {"electron_barrier_ev": 1.829, "hole_barrier_ev": 2.462, "percent_with_a_gap": 100.0}, "partly_crystallised": false, "strongest_bragg_peak_of_the_cations": 0.279, "closest_pair_across_without_hydrogen": {"atoms": "Se–O", "angstrom": 3.06}, "hydrogens_on_no_anion": 0, "oxygens_with_two_or_more_hydrogens": 1, "quench_ps": 14.1, "structure_from_learned_potential": {"lattice_angstrom": [[11.46, 0.0, 0.0], [-5.73, 9.924, 0.0], [0.0, 0.0, 26.18]], "sites_fractional": [["Mo", 0.1792, 0.6741, 0.0654], ["Se", 0.8458, 0.3405, 0.0019], ["Se", 0.8463, 0.3417, 0.1286], ["Mo", 0.346, 0.0075, 0.0657], ["Se", 0.0133, 0.6738, 0.0017], ["Se", 0.0123, 0.6749, 0.1282], ["Mo", 0.1807, 0.1752, 0.0655], ["Se", 0.8467, 0.8416, 0.0015], ["Se", 0.8482, 0.8435, 0.1265], ["Mo", 0.3463, 0.5076, 0.0658], ["Se", 0.0147, 0.1762, 0.002], ["Se", 0.0135, 0.1752, 0.1285], ["Mo", 0.5125, 0.8407, 0.0658], ["Se", 0.1799, 0.5079, 0.0024], ["Se", 0.1795, 0.508, 0.1287], ["Mo", 0.5126, 0.3413, 0.0656], ["Se", 0.1812, 0.009, 0.002], ["Se", 0.1791, 0.0077, 0.1286], ["Mo", 0.6799, 0.6746, 0.065], ["Se", 0.3466, 0.3417, 0.0024], ["Se", 0.3465, 0.3413, 0.129], ["Mo", 0.8476, 0.0095, 0.0648], ["Se", 0.5124, 0.6743, 0.0023], ["Se", 0.5141, 0.6745, 0.1288], ["Mo", 0.6797, 0.1749, 0.0656], ["Se", 0.3463, 0.841, 0.0025], ["Se", 0.3456, 0.8405, 0.1288], ["Mo", 0.8464, 0.5076, 0.065], ["Se", 0.5122, 0.1744, 0.0029], ["Se", 0.513, 0.1747, 0.1289], ["Mo", 0.0142, 0.8415, 0.0646], ["Se", 0.6794, 0.5076, 0.002], ["Se", 0.6798, 0.508, 0.128], ["Mo", 0.013, 0.3418, 0.0654], ["Se", 0.679, 0.0071, 0.0027], ["Se", 0.6803, 0.0081, 0.1286], ["Hf", 0.2549, 0.7909, 0.6396], ["O", 0.8383, 0.8792, 0.4697], ["O", 0.3054, 0.1582, 0.514], ["Hf", 0.8149, 0.702, 0.4997], ["Hf", 0.1834, 0.4486, 0.7474], ["O", 0.7723, 0.0878, 0.7942], ["Hf", 0.3169, 0.7652, 0.7581], ["Hf", 0.1075, 0.7864, 0.4319], ["O", 0.6508, 0.5131, 0.3012], ["O", 0.8918, 0.4576, 0.6237], ["Hf", 0.7681, 0.8368, 0.6466], ["O", 0.168, 0.58, 0.6823], ["Hf", 0.8529, 0.1372, 0.7265], ["O", 0.043, 0.8204, 0.5066], ["O", 0.7673, 0.6761, 0.6761], ["O", 0.7729, 0.9361, 0.7098], ["Hf", 0.4181, 0.4324, 0.5169], ["O", 0.8909, 0.6659, 0.436], ["O", 0.0359, 0.2983, 0.6238], ["O", 0.3669, 0.8184, 0.5094], ["O", 0.5503, 0.7452, 0.2914], ["O", 0.4928, 0.9369, 0.3407], ["O", 0.6354, 0.1132, 0.8961], ["O", 0.4033, 0.6052, 0.5138], ["Hf", 0.5856, 0.3362, 0.3342], ["O", 0.222, 0.3237, 0.7832], ["O", 0.7352, 0.2268, 0.5667], ["O", 0.6545, 0.3821, 0.6472], ["O", 0.218, 0.2267, 0.3671], ["O", 0.0545, 0.0621, 0.5584], ["O", 0.0214, 0.594, 0.3783], ["O", 0.3737, 0.6237, 0.75], ["O", 0.7621, 0.7247, 0.2245], ["O", 0.2286, 0.9328, 0.5945], ["O", 0.6494, 0.4545, 0.3995], ["Hf", 0.4776, 0.7751, 0.558], ["Hf", 0.6945, 0.7002, 0.295], ["O", 0.0399, 0.1649, 0.7082], ["O", 0.4119, 0.8069, 0.6881], ["Hf", 0.6033, 0.0551, 0.8254], ["O", 0.9929, 0.9271, 0.6525], ["O", 0.7778, 0.4205, 0.7372], ["O", 0.8344, 0.8138, 0.5688], ["O", 0.5263, 0.4054, 0.5718], ["Hf", 0.0496, 0.1359, 0.6293], ["O", 0.6167, 0.5894, 0.4866], ["O", 0.2261, 0.8463, 0.7137], ["Hf", 0.3973, 0.6257, 0.6707], ["Be", 0.1719, 0.1666, 0.5221], ["O", 0.0275, 0.7276, 0.6534], ["O", 0.2482, 0.1928, 0.6439], ["Hf", 0.8392, 0.4721, 0.4131], ["O", 0.4441, 0.1686, 0.3854], ["O", 0.1524, 0.5955, 0.7889], ["O", 0.4537, 0.2498, 0.2783], ["O", 0.9736, 0.3501, 0.7516], ["O", 0.2831, 0.977, 0.4522], ["Hf", 0.4429, 0.2609, 0.6303], ["Hf", 0.3068, 0.663, 0.457], ["O", 0.7155, 0.1632, 0.687], ["Hf", 0.0752, 0.4801, 0.6144], ["O", 0.6541, 0.9262, 0.537], ["Hf", 0.5533, 0.5615, 0.4098], ["Hf", 0.4623, 0.0151, 0.4108], ["Hf", 0.8506, 0.9901, 0.5336], ["O", 0.1787, 0.0378, 0.7468], ["O", 0.7631, 0.3446, 0.35], ["O", 0.0651, 0.4557, 0.5358], ["Hf", 0.7354, 0.2016, 0.4849], ["O", 0.5672, 0.7275, 0.6256], ["Hf", 0.0787, 0.3272, 0.4827], ["O", 0.8728, 0.456, 0.8516], ["O", 0.3052, 0.7995, 0.4032], ["O", 0.8863, 0.865, 0.3131], ["O", 0.0798, 0.9403, 0.4006], ["Hf", 0.9467, 0.4989, 0.7842], ["O", 0.2203, 0.3299, 0.5357], ["Hf", 0.8441, 0.5584, 0.6786], ["Hf", 0.8427, 0.2093, 0.3629], ["O", 0.9112, 0.8765, 0.7694], ["Be", 0.0891, 0.5222, 0.3507], ["Hf", 0.0253, 0.8163, 0.5837], ["O", 0.713, 0.7283, 0.3775], ["O", 0.1136, 0.1686, 0.465], ["O", 0.4482, 0.9157, 0.599], ["O", 0.259, 0.3351, 0.267], ["O", 0.8928, 0.0739, 0.3825], ["O", 0.6727, 0.113, 0.4126], ["O", 0.2879, 0.4256, 0.6871], ["O", 0.7469, 0.3855, 0.49], ["Hf", 0.6011, 0.2537, 0.7217], ["Hf", 0.227, 0.3844, 0.3343], ["O", 0.2008, 0.4665, 0.4347], ["Hf", 0.8928, 0.9087, 0.3926], ["O", 0.2371, 0.5854, 0.3299], ["O", 0.4798, 0.1177, 0.6673], ["O", 0.4029, 0.3694, 0.4462], ["Hf", 0.2625, 0.1553, 0.4268], ["Be", 0.3537, 0.2855, 0.2647], ["O", 0.4509, 0.2994, 0.7119], ["O", 0.8437, 0.6019, 0.5592], ["O", 0.7351, 0.1108, 0.3009], ["Hf", 0.4236, 0.7295, 0.344], ["O", 0.5622, 0.1762, 0.7893], ["O", 0.4415, 0.884, 0.8094], ["Hf", 0.3555, 0.0125, 0.5289], ["O", 0.4234, 0.5118, 0.3518], ["O", 0.1207, 0.6463, 0.4736], ["O", 0.5276, 0.0825, 0.4864], ["O", 0.84, 0.0286, 0.6128], ["O", 0.8886, 0.1665, 0.5032], ["Hf", 0.2483, 0.2249, 0.7269], ["O", 0.3077, 0.6426, 0.6059], ["O", 0.4956, 0.1654, 0.5768], ["O", 0.1141, 0.6777, 0.5782], ["O", 0.4749, 0.705, 0.415], ["Hf", 0.7247, 0.4038, 0.57], ["Hf", 0.6051, 0.0942, 0.6189], ["O", 0.9007, 0.3322, 0.4346], ["Be", 0.0906, 0.601, 0.5279], ["Hf", 0.0536, 0.8586, 0.7167], ["O", 0.9584, 0.6611, 0.7461], ["O", 0.0307, 0.3626, 0.3413], ["H", 0.5779, 0.9937, 0.3216], ["H", 0.9485, 0.9158, 0.2865], ["H", 0.7602, 0.6519, 0.2057], ["H", 0.7313, 0.1456, 0.268], ["H", 0.589, 0.1269, 0.924], ["H", 0.8294, 0.392, 0.8786], ["H", 0.9657, 0.9578, 0.7888], ["H", 0.8444, 0.894, 0.7492]]}, "structure_after_r2scan": {"lattice_angstrom": [[11.46, 0.0, 0.0], [-5.73, 9.924, 0.0], [0.0, 0.0, 26.18]], "sites_fractional": [["Mo", 0.2235, 0.6704, 0.077], ["Se", 0.8903, 0.3364, 0.0131], ["Se", 0.8902, 0.3374, 0.1402], ["Mo", 0.3896, 0.0031, 0.0772], ["Se", 0.0574, 0.6707, 0.0131], ["Se", 0.056, 0.6703, 0.1401], ["Mo", 0.2234, 0.1706, 0.0772], ["Se", 0.8902, 0.8378, 0.013], ["Se", 0.8906, 0.8383, 0.1396], ["Mo", 0.3901, 0.5041, 0.0772], ["Se", 0.0575, 0.1711, 0.0134], ["Se", 0.0565, 0.1706, 0.1406], ["Mo", 0.5566, 0.8371, 0.0771], ["Se", 0.2238, 0.5041, 0.0136], ["Se", 0.2234, 0.504, 0.1408], ["Mo", 0.5559, 0.3364, 0.0766], ["Se", 0.2238, 0.0044, 0.0135], ["Se", 0.2227, 0.0033, 0.1405], ["Mo", 0.7235, 0.671, 0.0765], ["Se", 0.3893, 0.3373, 0.0136], ["Se", 0.3905, 0.3373, 0.1406], ["Mo", 0.8905, 0.0046, 0.0766], ["Se", 0.5562, 0.6706, 0.0135], ["Se", 0.5575, 0.6708, 0.1404], ["Mo", 0.7235, 0.1704, 0.0768], ["Se", 0.3901, 0.837, 0.0136], ["Se", 0.3899, 0.8367, 0.1407], ["Mo", 0.8905, 0.5033, 0.0762], ["Se", 0.5559, 0.1696, 0.0139], ["Se", 0.5567, 0.1703, 0.1405], ["Mo", 0.0567, 0.8374, 0.0765], ["Se", 0.723, 0.5035, 0.013], ["Se", 0.7234, 0.5025, 0.1388], ["Mo", 0.0571, 0.3374, 0.077], ["Se", 0.723, 0.0035, 0.0134], ["Se", 0.7238, 0.004, 0.1404], ["Hf", 0.2406, 0.7913, 0.6363], ["O", 0.8285, 0.8861, 0.4671], ["O", 0.2924, 0.16, 0.507], ["Hf", 0.7994, 0.7052, 0.4951], ["Hf", 0.1693, 0.4474, 0.7439], ["O", 0.7605, 0.0846, 0.7906], ["Hf", 0.3026, 0.764, 0.7548], ["Hf", 0.0957, 0.7867, 0.4268], ["O", 0.5946, 0.5182, 0.3236], ["O", 0.8813, 0.4598, 0.6189], ["Hf", 0.7565, 0.8373, 0.6428], ["O", 0.153, 0.5777, 0.6784], ["Hf", 0.8394, 0.1359, 0.7229], ["O", 0.034, 0.8261, 0.5025], ["O", 0.7594, 0.6784, 0.6722], ["O", 0.7604, 0.9348, 0.706], ["Hf", 0.4102, 0.4336, 0.5101], ["O", 0.88, 0.6692, 0.4331], ["O", 0.0245, 0.2995, 0.6194], ["O", 0.3527, 0.8172, 0.5065], ["O", 0.5431, 0.7524, 0.2892], ["O", 0.4831, 0.9363, 0.3384], ["O", 0.6207, 0.0967, 0.8943], ["O", 0.3926, 0.6056, 0.5109], ["Hf", 0.5694, 0.3295, 0.3381], ["O", 0.2119, 0.3252, 0.7796], ["O", 0.7199, 0.227, 0.5631], ["O", 0.6427, 0.384, 0.6434], ["O", 0.2086, 0.2342, 0.3621], ["O", 0.0432, 0.0702, 0.5537], ["O", 0.008, 0.6013, 0.3726], ["O", 0.3581, 0.6225, 0.7467], ["O", 0.747, 0.6698, 0.2341], ["O", 0.2157, 0.9327, 0.5901], ["O", 0.6392, 0.444, 0.4044], ["Hf", 0.464, 0.7754, 0.5552], ["Hf", 0.6839, 0.7078, 0.2976], ["O", 0.0278, 0.1674, 0.7045], ["O", 0.3964, 0.8049, 0.685], ["Hf", 0.5924, 0.0523, 0.8226], ["O", 0.9808, 0.9286, 0.6484], ["O", 0.7656, 0.42, 0.7332], ["O", 0.8222, 0.8166, 0.5648], ["O", 0.515, 0.4038, 0.5662], ["Hf", 0.0399, 0.1377, 0.6259], ["O", 0.6046, 0.5919, 0.4794], ["O", 0.2119, 0.8459, 0.7101], ["Hf", 0.3839, 0.6257, 0.6676], ["Be", 0.1609, 0.1725, 0.5166], ["O", 0.016, 0.7286, 0.6492], ["O", 0.2376, 0.1947, 0.6405], ["Hf", 0.8312, 0.476, 0.4114], ["O", 0.4293, 0.1642, 0.381], ["O", 0.1375, 0.5945, 0.7853], ["O", 0.4625, 0.276, 0.2746], ["O", 0.9584, 0.3486, 0.7489], ["O", 0.2713, 0.9753, 0.4473], ["Hf", 0.4325, 0.261, 0.6266], ["Hf", 0.2969, 0.6624, 0.454], ["O", 0.7026, 0.1621, 0.6832], ["Hf", 0.0652, 0.4812, 0.6096], ["O", 0.6415, 0.9321, 0.5367], ["Hf", 0.5432, 0.559, 0.4007], ["Hf", 0.449, 0.0103, 0.4078], ["Hf", 0.8388, 0.9948, 0.5312], ["O", 0.1632, 0.0374, 0.7429], ["O", 0.7552, 0.3557, 0.3452], ["O", 0.0585, 0.4591, 0.5308], ["Hf", 0.7219, 0.2026, 0.4816], ["O", 0.5545, 0.728, 0.6226], ["Hf", 0.0651, 0.3287, 0.4769], ["O", 0.8626, 0.4634, 0.8485], ["O", 0.2914, 0.7964, 0.399], ["O", 0.8756, 0.8788, 0.3109], ["O", 0.0704, 0.947, 0.3967], ["Hf", 0.9329, 0.4982, 0.7807], ["O", 0.2115, 0.3338, 0.5285], ["Hf", 0.8338, 0.5589, 0.6749], ["Hf", 0.828, 0.2147, 0.3576], ["O", 0.8948, 0.8699, 0.7661], ["Be", 0.0721, 0.5296, 0.3429], ["Hf", 0.012, 0.8148, 0.5786], ["O", 0.7067, 0.7419, 0.3775], ["O", 0.0989, 0.1692, 0.4594], ["O", 0.4338, 0.9129, 0.5971], ["O", 0.2588, 0.353, 0.2637], ["O", 0.8851, 0.087, 0.3804], ["O", 0.6596, 0.1227, 0.4076], ["O", 0.2747, 0.4252, 0.6835], ["O", 0.7413, 0.3884, 0.4883], ["Hf", 0.5896, 0.2519, 0.7183], ["Hf", 0.2078, 0.3898, 0.3302], ["O", 0.1854, 0.4685, 0.4288], ["Hf", 0.8852, 0.9221, 0.3911], ["O", 0.2161, 0.5928, 0.3204], ["O", 0.4691, 0.1186, 0.6631], ["O", 0.3912, 0.3724, 0.4389], ["Hf", 0.2452, 0.1531, 0.4213], ["Be", 0.3622, 0.3141, 0.2622], ["O", 0.4386, 0.2966, 0.7088], ["O", 0.8313, 0.6061, 0.5545], ["O", 0.7221, 0.1126, 0.2964], ["Hf", 0.4035, 0.724, 0.3407], ["O", 0.5552, 0.1761, 0.7862], ["O", 0.4307, 0.883, 0.8051], ["Hf", 0.3399, 0.0131, 0.5245], ["O", 0.3905, 0.5286, 0.3524], ["O", 0.1068, 0.6479, 0.4691], ["O", 0.5145, 0.0786, 0.4829], ["O", 0.8291, 0.0307, 0.6102], ["O", 0.8756, 0.1694, 0.4998], ["Hf", 0.2368, 0.2254, 0.7233], ["O", 0.2946, 0.6424, 0.6026], ["O", 0.4782, 0.1607, 0.5728], ["O", 0.1011, 0.6781, 0.5739], ["O", 0.4655, 0.7139, 0.4129], ["Hf", 0.7154, 0.4078, 0.5666], ["Hf", 0.5922, 0.0918, 0.6145], ["O", 0.8901, 0.3341, 0.4307], ["Be", 0.0788, 0.6028, 0.5234], ["Hf", 0.0397, 0.8586, 0.7125], ["O", 0.948, 0.6606, 0.7419], ["O", 0.0132, 0.3688, 0.3357], ["H", 0.5677, 0.9913, 0.3192], ["H", 0.944, 0.9269, 0.2857], ["H", 0.7908, 0.6214, 0.2235], ["H", 0.7181, 0.1248, 0.2602], ["H", 0.5872, 0.1103, 0.926], ["H", 0.8211, 0.4156, 0.8792], ["H", 0.9448, 0.9474, 0.7879], ["H", 0.8275, 0.8874, 0.7467]]}, "definitions": "The barrier for holes is the channel's valence edge less the insulator's, and that for electrons is the insulator's conduction edge less the channel's. By our own rule, the glass's valence edge passes over one filled level for every 20 anions, which in oxides usually puts it 0.2 to 0.7 eV under the highest, and with nitrogen can put it further. Its conduction edge passes over up to as many empty levels that are spread over fewer than ten atoms.", "run_times": ["r²SCAN and HSE06 on the channel in our DFT code, 2 runs (3 to 12 atoms): 10 to 58 s each on 16 vCPUs (AMD EPYC).", "melt, quench and vibrations of the glass with PET-MAD, 6 runs (104 atoms): 2,281 to 2,843 s each on 4 vCPUs (AMD EPYC).", "r²SCAN relaxation of the glass in our DFT code, 6 runs (104 atoms): 133 to 531 s each on 16 vCPUs (AMD EPYC).", "levels of the glass in our DFT code, once with HSE06 and twice with dielectric-dependent PBE0, 6 runs (104 atoms): 481 to 760 s each on 16 vCPUs (AMD EPYC).", "melt and quench of the film with PET-MAD, 16 runs (131 atoms): 1,726 to 3,492 s each on 4 vCPUs (AMD EPYC).", "relaxation of the sheet on the film with PET-MAD and D3, 16 runs (167 atoms): 483 to 1,497 s each on 4 vCPUs (AMD EPYC).", "r²SCAN+rVV10 relaxation of the stack in our DFT code, 16 runs (167 atoms): 100 to 223 s each on 16 vCPUs (AMD EPYC, Intel Xeon)."]}